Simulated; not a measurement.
{"formula": "TiO2", "space_group": "P4_2/mnm", "property": "a calculation that gave no result", "of": "the paramagnet's gap, local moments and mass enhancement, from its d electrons' repulsion", "method": {"name": "DFT+DMFT, starting from the crystal as relaxed in r²SCAN", "program": "Quantum ESPRESSO 7.5", "settings": {"double_counting": "following", "kelvin": 600, "anion_u": true}, "in_general": "Dynamical mean-field theory solves open d shells' density–density repulsion by quantum Monte Carlo, without magnetic order, spin–orbit coupling or correlations between atoms. It starts from DFT, with a fixed U lowering anions' p levels. U is from linear response (±0.5 eV), and J 70% of the atom's. Gaps are mostly within 1 eV of measurement (Fe₂O₃'s is nearly doubled), γ within about threefold. Some Mott insulators stay metallic. Its bands are r²SCAN's, or PBEsol's if that loop fails, lets a d count run away or loses a high spin. In our tests its gaps on r²SCAN's and PBEsol's bands differed by up to about 0.8 eV, either way. On r²SCAN's its γ was lower in 9 of 10 metals, typically by 15%, and so further below measurement in 8. On r²SCAN's bands over a third of the high-spin oxides of Mn, Fe and Co didn't settle, and so got no values. On PBEsol's, the fluoride MnF₂'s gap is 2 to 4 eV too narrow. Quantum ESPRESSO gives the bands and U. TRIQS gives the orbitals and lattice sums, and w2dynamics the Monte Carlo, which TRIQS repeats. Our own scripts run the loop, fit the self-energy, and derive gaps, masses and γ."}, "notes": ["Its times may leave out other runs that it had begun."], "structure": {"cell": {"a": 4.597, "c": 2.953}, "sites": [["Ti", "2a", 0, 0, 0], ["O", "4f", 0.3046, 0.3046, 0]], "relaxed_in": "r²SCAN", "starting_structure": "a measured one from the Crystallography Open Database"}, "notes_on_the_results": {"notes": ["In PBEsol without spin, the d shell of Ti has under 0.25 states in the nearest 1.5 eV of the filled bands or of the empty ones. That is this method's cut-off, so it finds no open shell to correlate."]}, "run_times": {"this_calculation": ["Quantum ESPRESSO, PBEsol ground state with its orbital projections (6 atoms): 8 s on 16 vCPUs (AMD EPYC)."]}}